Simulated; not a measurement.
{"formula": "Pt2Zn", "space_group": "Pnma", "property": "electric field gradients and quadrupole couplings", "method": {"name": "r²SCAN", "program": "dft", "known_error": "These runs use's own PAW data, which differ from the ground state's."}, "notes": ["The gradients are for atoms at rest. Vzz is the tensor's principal value of largest size. A coupling is the size of eQVzz/h, for the isotope's tabulated quadrupole moment Q (Stone, IAEA, INDC(NDS)-0833, 2021). A site's number counts its element's sites in the structure's order.", "Spin–orbit coupling is left out, which can move the gradients at and beside Pt. In our tests it moved some heavy elements' by next to nothing, and Bi's in Bi₂Se₃ by over half."], "caution": "Some of these results are doubtful; see the notes after them.", "structure": {"cell": {"a": 5.484, "b": 3.952, "c": 8.093}, "sites": [["Pt", "4c", 0.095, 0.25, 0.2354], ["Pt", "4c", 0.1374, 0.25, 0.578], ["Zn", "4c", 0.1445, 0.25, 0.9084]], "relaxed_in": "r²SCAN", "starting_structure": "a calculated one from the Alexandria database"}, "values": {"sites": {"Pt1": {"Vzz_1e21_V_per_m2": -9.58, "asymmetry": 0.31, "Vzz_axis": "at 77° to its shortest bond (to Zn)"}, "Pt2": {"Vzz_1e21_V_per_m2": 10.1, "asymmetry": 0.43, "Vzz_axis": "at 46° to its shortest bond (to Zn)"}, "Zn": {"Vzz_1e21_V_per_m2": -2.25, "asymmetry": 0.7, "isotope": "67Zn", "quadrupole_coupling_size_MHz": 6.63, "highest_NQR_line_MHz": 1.84}}}, "ground_state": {"method": "r²SCAN", "program": "dft", "energy_above_hull_meV_per_atom": 5, "magnetic_order": "none"}, "notes_on_the_results": {"notes": ["By Löwdin's projections in the DFT code, Pt1's d orbitals hold 9.17 electrons, and dxy + dx²−y² − (dxz + dyz)/2 − dz² is +0.09, with z along the axis of Vzz; Pt2's d orbitals hold 9.17 electrons, and dxy + dx²−y² − (dxz + dyz)/2 − dz² is −0.10, with z along the axis of Vzz. These counts move charge from anions to cations, so they compare only between sites with like neighbours, and to about 0.03 electron. A positive imbalance makes Vzz more positive, but uneven p orbitals, which aren't counted, often outweigh it.", "The gradient at Pt1 and Pt2 is what is left of large parts that cancel.", "At Zn, a coarser mesh of k-points may change the gradient by up to a quarter, or by 0.04 × 10²¹ V/m² where it is small.", "We haven't compared a gradient at Pt1 and Pt2 with measurement, so the known error doesn't cover it."]}, "run_times": {"this_property": ["r²SCAN single point with electric field gradients (12 atoms, 1,080 k-points): 86 s on 4 vCPUs (Intel Xeon).", "r²SCAN single point with electric field gradients on a coarser k-mesh as a check (12 atoms, 500 k-points): 35 s on 4 vCPUs (Intel Xeon).", "r²SCAN single point (12 atoms, 500 k-points): 72 s on 4 vCPUs (Intel Xeon).", "Together these used 13 vCPU-minutes."]}}